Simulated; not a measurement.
{"series": "Zr(MeCp)2(CH3)* → Zr(MeCp)(CH3)* + (MeCp)* (MeCp is methylcyclopentadienyl, C6H7), on the clean faces of conductors", "what_changes": "the face", "about": "These values are gathered from the members' own records, and the series may have further members that aren't given here. A pair of members is compared in the methods that have both. The methods disagree on it if two put it in opposite orders, each by more than any stated margin, and it's otherwise too close to tell if one is within that margin. Signs are counted likewise. A percentage is null where the mean size is within the margin. Agreement between methods doesn't show that they're right.", "quantities": [{"quantity": "the reaction's energy, in eV", "methods_and_checks": ["Plane-wave PAW DFT. rev-vdW-DF2 made the structures and vibrations, from starts that learned potentials proposed, and r²SCAN+rVV10, optB88-vdW and RPBE are single points on those structures. optB88-vdW is close kin to rev-vdW-DF2, so their agreement shows little, and RPBE has no dispersion, so it binds large fragments too weakly. A star marks what is adsorbed. Each fragment is alone in its cell on a clean face, where a film that grows is crowded and rough. Energies are electronic, with no zero-point energy unless they say so. Against 9 binding energies of H, O and small molecules on Ru, Rh and Ir, derived from measurements, the mean absolute error was 0.33 eV (29% of the mean size) in rev-vdW-DF2, 0.49 (43%) in r²SCAN+rVV10, 0.33 (29%) in optB88-vdW and 0.29 (25%) in RPBE. In rev-vdW-DF2, all of them were too strong. RPBE's error is mostly that of NH₃ and two alkanes, which it binds too weakly or not at all. In rev-vdW-DF2, 7 differences between them of over 0.2 eV (0.61 on average) were 25% off, and 100% had the right sign. So rev-vdW-DF2 missed our pass mark (0.2 eV and 25%, with differences under 50% off and 85% right in sign). Trends between faces are barely tested. No measured case had a halogen, a precursor or a large ligand, or was on Mo or a compound. In all 26 whole reactions that were checked against tabulated enthalpies (of metal halides, carbonyls and RuO₄), all four methods put the way from the gaseous precursor to the film too far uphill, by a mean 1.6 to 1.9 eV a molecule (47% to 57% of the mean size). Their spread doesn't show this error, and how it's shared among the steps is unknown."], "members": [{"member": "D0₂₃-ZrAl₃(110)", "rev-vdW-DF2": -0.37, "r²SCAN+rVV10": -0.44, "optB88-vdW": -0.29, "RPBE": -0.44}, {"member": "ZrSi₂(021)", "rev-vdW-DF2": -0.37, "r²SCAN+rVV10": -0.33, "optB88-vdW": -0.31, "RPBE": -0.31}], "agreement": {"margin": 0.05, "all methods but RPBE": {"on_each_member's_sign": {"agree": 2, "disagree": 0}, "on_each_pair's_order": {"agree": 0, "disagree": 0, "too_close_to_tell": 1}}, "all methods": {"on_each_member's_sign": {"agree": 2, "disagree": 0}, "on_each_pair's_order": {"agree": 0, "disagree": 0, "too_close_to_tell": 1}}, "r²SCAN+rVV10 against rev-vdW-DF2": {"on_each_member's_sign": {"agree": 2, "disagree": 0}, "on_each_pair's_order": {"agree": 0, "disagree": 0, "too_close_to_tell": 1}, "mean_difference": -0.015, "mean_absolute_difference_as_percent_of_the_mean_size": 14.9, "mean_absolute_difference_in_changes_between_members_as_percent_of_their_mean_size": null}, "optB88-vdW against rev-vdW-DF2": {"on_each_member's_sign": {"agree": 2, "disagree": 0}, "on_each_pair's_order": {"agree": 0, "disagree": 0, "too_close_to_tell": 1}, "mean_difference": 0.07, "mean_absolute_difference_as_percent_of_the_mean_size": 18.9, "mean_absolute_difference_in_changes_between_members_as_percent_of_their_mean_size": null}, "RPBE against rev-vdW-DF2": {"on_each_member's_sign": {"agree": 2, "disagree": 0}, "on_each_pair's_order": {"agree": 0, "disagree": 0, "too_close_to_tell": 1}, "mean_difference": -0.005, "mean_absolute_difference_as_percent_of_the_mean_size": 17.6, "mean_absolute_difference_in_changes_between_members_as_percent_of_their_mean_size": null}}}, {"quantity": "the barrier, as the rise from the reactants to the highest of them, the top and the products, in eV", "methods_and_checks": ["Plane-wave PAW DFT. rev-vdW-DF2 made the structures and vibrations, from starts that learned potentials proposed, and r²SCAN+rVV10, optB88-vdW and RPBE are single points on those structures. optB88-vdW is close kin to rev-vdW-DF2, so their agreement shows little, and RPBE has no dispersion, so it binds large fragments too weakly. A star marks what is adsorbed. Each fragment is alone in its cell on a clean face, where a film that grows is crowded and rough. Energies are electronic, with no zero-point energy unless they say so. Against 15 barriers of small molecules on Ru, Rh, Ir and NiAl, derived from measurements (three are those of functionals that match molecular beams, one of them RPBE), the mean absolute error was 0.41 eV (46% of the mean size) in rev-vdW-DF2, 0.50 (55%) in r²SCAN+rVV10, 0.35 (39%) in optB88-vdW and 0.16 (18%) in RPBE. On average rev-vdW-DF2 put the 7 from the gas 0.56 eV (77%) too low, the 5 splittings on the surface 0.29 eV (31%) too low and the 3 recombinations 0.28 eV (22%) too high. In rev-vdW-DF2, 29 differences between them of over 0.2 eV (0.87 on average) were 58% off, and 86% had the right sign. So rev-vdW-DF2 missed our pass mark (0.2 eV and 25%, with differences under 50% off and 85% right in sign). RPBE met it. Trends between faces are barely tested. No measured case had a halogen, a precursor or a large ligand, or was on Mo or a silicide. In all 26 whole reactions that were checked against tabulated enthalpies (of metal halides, carbonyls and RuO₄), all four methods put the way from the gaseous precursor to the film too far uphill, by a mean 1.6 to 1.9 eV a molecule (47% to 57% of the mean size). Their spread doesn't show this error, and how it's shared among the steps is unknown."], "members": [{"member": "D0₂₃-ZrAl₃(110)", "note": "The Zr–C distance is already 2.95 Å in the minimum before this saddle, which is past what counts as a bond. ", "rev-vdW-DF2": 0.9, "r²SCAN+rVV10": 0.92, "optB88-vdW": 0.96, "RPBE": 1.06}, {"member": "ZrSi₂(021)", "note": "Further bonds part past its top.", "rev-vdW-DF2": 0.94, "r²SCAN+rVV10": 1.04, "optB88-vdW": 0.93, "RPBE": 0.79}], "agreement": {"margin": 0.05, "all methods but RPBE": {"on_each_member's_sign": {"agree": 2, "disagree": 0}, "on_each_pair's_order": {"agree": 0, "disagree": 0, "too_close_to_tell": 1}}, "all methods": {"on_each_member's_sign": {"agree": 2, "disagree": 0}, "on_each_pair's_order": {"agree": 0, "disagree": 1}}, "r²SCAN+rVV10 against rev-vdW-DF2": {"on_each_member's_sign": {"agree": 2, "disagree": 0}, "on_each_pair's_order": {"agree": 0, "disagree": 0, "too_close_to_tell": 1}, "mean_difference": 0.06, "mean_absolute_difference_as_percent_of_the_mean_size": 6.5, "mean_absolute_difference_in_changes_between_members_as_percent_of_their_mean_size": null}, "optB88-vdW against rev-vdW-DF2": {"on_each_member's_sign": {"agree": 2, "disagree": 0}, "on_each_pair's_order": {"agree": 0, "disagree": 0, "too_close_to_tell": 1}, "mean_difference": 0.025, "mean_absolute_difference_as_percent_of_the_mean_size": 3.8, "mean_absolute_difference_in_changes_between_members_as_percent_of_their_mean_size": null}, "RPBE against rev-vdW-DF2": {"on_each_member's_sign": {"agree": 2, "disagree": 0}, "on_each_pair's_order": {"agree": 0, "disagree": 0, "too_close_to_tell": 1}, "mean_difference": 0.005, "mean_absolute_difference_as_percent_of_the_mean_size": 16.8, "mean_absolute_difference_in_changes_between_members_as_percent_of_their_mean_size": null}}}]}